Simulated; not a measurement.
{"formula": "Zr4PtCu", "space_group": "Cmmm", "property": "orbital make-up of the electronic states", "method": {"name": "r²SCAN, with Löwdin's projections of the states", "program": "our DFT code", "known_error": "In our tests on 61 crystals, our DFT code and VASP agreed within 0.05 eV on a centre and 1 point on a share nine times in ten, but another choice of orbitals often changes a share by 10 to 60% of itself, and typically moves a centre by 0.1 eV, or by 0.3 for an early metal's d and 0.7 for a metal's p."}, "notes": ["Our DFT code projects the states on free atoms' orbitals, made orthogonal by Löwdin's method, and our own script averages over energy, so counts and shares are approximate.", "A shell's centre is the mean energy of the middle 80% of its filled states, over all its element's atoms, and its marks are the means around their 10% and 90% points. Its count includes its share of the bonds, so a formally empty shell has one too.", "Energies are from the Fermi level, and states are counted down to −12 eV, or −17 for Zr 4d. A shell may have gaps between its marks, so its centre is a mean and needn't be a level. Weight in a distant band can pull a mark far out, and the centre too.", "Densities of states are of both spins, and are converged to about 5%, except beside narrow peaks and in dips. Those at the Fermi level are averaged over about 0.1 eV, so beside a steep edge they take in its tail.", "The rest of the states lies in shells that aren't named, such as most elements' outer s, or in no orbital, as between the atoms. Most metals' empty p shells aren't projected on, so their neighbours' counts and shares take in part of that weight.", "These states are calculated without spin–orbit coupling, which would split Pt 5d."], "structure": {"cell": {"a": 4.634, "b": 11.037, "c": 4.634}, "sites": [["Zr", "4i", 0, 0.3463, 0], ["Zr", "4j", 0, 0.1555, 0.5], ["Pt", "2a", 0, 0, 0], ["Cu", "2c", 0.5, 0, 0.5]], "relaxed_in": "r²SCAN", "starting_structure": "a calculated one from the Open Quantum Materials Database"}, "values": {"filled_shells": {"Zr 4d": {"electrons_per_atom": 3.1, "centre_eV": -1.84, "lower_mark_eV": -4.5, "upper_mark_eV": -0.5}, "Pt 5d": {"electrons_per_atom": 8.9, "centre_eV": -4.21, "lower_mark_eV": -4.8, "upper_mark_eV": -2.4}, "Cu 3d": {"electrons_per_atom": 9.7, "centre_eV": -3.38, "lower_mark_eV": -4.0, "upper_mark_eV": -2.5}}, "states_at_the_fermi_level_per_eV_per_atom": 0.77, "mean_states_per_eV_per_atom_in_ranges_from_the_fermi_level": {"−1.5 to 0 eV": 0.97, "−0.3 to 0 eV": 0.55, "0 to 0.3 eV": 0.75, "0 to 1.5 eV": 1.05}, "shares_at_the_fermi_level_percent": {"Zr 4d": 65, "Pt 5d": 11, "Cu 3d": 3, "the rest": 21}, "states_at_the_fermi_level_per_eV_per_atom_of_its_element": {"Zr 4d": 0.75, "Pt 5d": 0.53, "Cu 3d": 0.12}}, "ground_state": {"method": "r²SCAN", "program": "our DFT code", "energy_above_hull_meV_per_atom": 31, "magnetic_order": "none"}, "notes_on_the_results": {"notes": ["Within 1.5 eV of the Fermi level the density of states, per eV and atom and averaged over about 0.1 eV, is highest (1.72) at −1.00 eV. It stays above half of that from −1.33 to −0.73 eV. Within 1.5 eV of the Fermi level it is lowest (0.50) at −0.20 eV.", "The remaining notes are on the crystal's structure and ground state.", "The crystal lies 31 meV per atom above another structure of this formula, one from Alexandria in space group I422."]}, "run_times": {"this_property": ["Our DFT code, r²SCAN single point with density of states (6 atoms, 8×8×8 k-mesh, 3,150-point k-mesh for the density of states): 14 s on 16 vCPUs (AMD EPYC)."]}}